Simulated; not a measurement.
{"formula": "Fe2Ti2O7", "space_group": "C2/m", "property": "dielectric response", "method": {"name": "r²SCAN+U (U = 2.5 eV on Fe and 1.4 eV on Ti) finite displacements for the vibrations and the Born charges, by forces and Berry phases, and HSE06 perturbation theory for the electronic permittivity, at 0 K, in its magnetic order", "program": "dft", "known_error": "In our tests of this method on magnetic insulators in which HSE06 gave a value, most of them with a U, the electronic permittivity was typically 5% from the measured one (12 crystals, whose mean errors reached 10%), and the static one typically 7% (15, many measured at room temperature, whose mean errors reached 21%)."}, "notes": ["Perturbation theory here doesn't take r²SCAN with spin, so the electronic permittivity is HSE06's, on the same structure.", "The indices and the reflectance, at normal incidence, hold well below the gap and above the vibrations, and the polarisability is by Clausius and Mossotti's relation. A single permittivity is a mean over directions, and the single index and the reflectance follow from the mean electronic permittivity. The principal indices are listed lowest first, and the birefringence is their spread.", "Tensors have x along a and y in the plane of a and b, and a Born tensor is that of the atom at its site's listed position, with a row for each direction of the field. An element's sites are numbered in the structure's order.", "The listed frequencies are harmonic, at Γ and transverse, with each degenerate set given once. Stability away from Γ wasn't calculated.", "The remaining notes are on the crystal's structure and ground state.", "In our tests on oxides, the gap in r²SCAN with a U missed measured ones by 0.5 eV on average, and was about as often too wide as too narrow.", "r²SCAN+U can choose the wrong magnetic order, or give one to a crystal that really has none."], "values": {"static_permittivity": 19.8, "electronic_permittivity": 4.75, "ionic_permittivity": 15.0, "refractive_index": 2.18, "principal_refractive_indices": [2.124, 2.159, 2.254], "birefringence": 0.13, "reflectance_below_the_gap": 0.138, "electronic_polarisability_Å3_per_formula_unit": 17.9, "static_permittivity_tensor": [[22.2, 0, -6.3], [0, 16.9, 0], [-6.3, 0, 20.3]], "electronic_permittivity_tensor": [[5.05, 0, -0.13], [0, 4.66, 0], [-0.13, 0, 4.54]], "born_charges_e": [{"site": "Fe", "mean": 3.87, "tensor": [[4.04, 0, 0.05], [0, 3.93, 0], [0.14, 0, 3.63]]}, {"site": "Ti", "mean": 5.1, "tensor": [[5.67, 0, -0.51], [0, 4.63, 0], [-0.69, 0, 4.99]]}, {"site": "O1", "mean": -2.91, "tensor": [[-6.07, 0, 1.69], [0, -0.94, 0], [2.2, 0, -1.73]]}, {"site": "O2", "mean": -2.63, "tensor": [[-2.35, 0, -0.79], [0, -2.04, 0], [-0.58, 0, -3.5]]}, {"site": "O3", "mean": -2.44, "tensor": [[-2.16, 0.23, 0.2], [0.39, -3.02, 1.58], [0.02, 1.54, -2.13]]}], "infrared_active_frequencies_cm-1": [85, 132, 177, 226, 250, 267, 309, 337, 364, 393, 494, 536, 635, 659, 909], "permittivity_that_each_adds": [1.53, 2.12, 0.33, 0.29, 0.73, 4.03, 0.46, 0.36, 1.36, 0.42, 0.74, 1.03, 0.64, 0.72, 0.29], "other_optical_frequencies_cm-1": [82, 165, 191, 209, 286, 300, 321, 349, 406, 427, 440, 508, 644, 730, 817], "highest_polar_longitudinal_frequency_cm-1": 1027}, "structure": {"cell": {"a": 6.25, "b": 8.59, "c": 5.131, "beta": 100.99}, "sites": [["Fe", "4g", 0, 0.3132, 0], ["Ti", "4i", 0.2545, 0, 0.3928], ["O", "2c", 0, 0, 0.5], ["O", "4i", 0.4364, 0, 0.7383], ["O", "8j", 0.2259, 0.1796, 0.1964]], "relaxed_in": "r²SCAN+U (U = 2.5 eV on Fe and 1.4 eV on Ti)", "starting_structure": "a calculated one from the Alexandria database"}, "ground_state": {"method": "r²SCAN+U", "program": "dft", "energy_above_hull_meV_per_atom": 91, "magnetic_order": "antiferromagnetic"}, "notes_on_the_results": {"notes": ["Of the 15.0 that the ions add to the mean permittivity, 4.03 comes from the vibration at 267 cm⁻¹ (kinetic energy 63% O, 26% Fe and 11% Ti), 2.12 from that at 132 cm⁻¹ (88% O and 11% Fe) and 1.53 from that at 85 cm⁻¹ (96% O). The polar vibrations' mean frequency, weighted by what each adds and taken over inverse squares, is 183 cm⁻¹.", "The lowest optical vibration's kinetic energy is 67% O and 29% Ti, and the highest one's 96% O.", "The structure's symmetry forbids piezoelectricity.", "For comparison, the crystal was relaxed again and calculated wholly in PBEsol, with a U of 3.5 eV on Fe. Its volume there is 0.9% smaller. Its gap on the k-mesh is then 2.03 eV. That gives a mean electronic permittivity of 5.97 and a static one of 23.2, with the lowest vibration at 76 cm⁻¹. That relaxation, and any run in PBEsol with phonons or Berry phases, count in this record's times, but not in its values."]}, "run_times": {"this_property": ["r²SCAN+U finite-difference Γ-point phonons with their ground state (11 atoms, 120 k-points, spin-polarised): 3.1 min on 16 vCPUs (Intel Xeon).", "r²SCAN+U single point with Berry-phase polarisation, 20 runs (11 atoms, 6×6×6 k-mesh, spin-polarised): 11 to 28 s each on 16 vCPUs, summing to 7.0 min.", "HSE06 single point (11 atoms, 36 k-points, spin-polarised): 21 s on 16 vCPUs (Intel Xeon).", "HSE06 DFPT permittivity and Born charges with their ground state (11 atoms, 36 k-points, further k-points of its own for the field's response, spin-polarised): 5.1 min on 16 vCPUs (Intel Xeon).", "PBEsol+U single point, 2 runs (11 atoms, spin-polarised): 21 s (80 k-points) and 90 s (288 k-points) on 4 vCPUs.", "PBEsol+U relaxation (11 atoms, 80 k-points, spin-polarised, 6 steps): 34 s on 4 vCPUs (Intel Xeon Platinum 8488C).", "PBEsol+U single point with band energies, 2 runs (11 atoms, 288 k-points, spin-polarised): 28 s (bands at 15 k-points) and 34 s (bands at 145 k-points) on 4 vCPUs (AMD EPYC).", "PBEsol+U DFPT Γ-point phonons, permittivity and Born charges with their ground state (11 atoms, 120 k-points, further k-points of its own for the field's response, spin-polarised): 61 s on 16 vCPUs (Intel Xeon).", "Together these used 4.6 vCPU-hours."]}}